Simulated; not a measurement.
{"formula": "LiSr3Be3(BO3)3F4", "space_group": "R3m", "property": "Bader charges", "method": {"name": "r²SCAN, with Bader's analysis of the density", "program": "our DFT code", "known_error": "In our tests on over 100 crystals, our DFT code's and VASP's mean charges of an element differed by 0.01 e in the median, and by about 0.3 e at most, in perchlorates, where our DFT code's match a calculation with all the electrons."}, "notes": ["Sites are numbered by element in the order of the structure's list, and are given only where an element's atoms differ by 0.05 e or more.", "A Bader charge is not an oxidation state: in a salt it's usually smaller, and in an alloy it also counts how the atoms share the space.", "Our own script averages the atoms' charges, and gives any maximum of the density on a bond between two like atoms of a non-metal or metalloid to those atoms.", "The remaining notes are on the crystal's structure and ground state.", "The gap in r²SCAN is typically 20 to 30% too narrow, by our tests."], "structure": {"cell": {"a": 10.45, "c": 8.321}, "sites": [["Li", "3a", 0, 0, -0.0008], ["Sr", "9b", 0.1329, 0.8671, 0.7229], ["Be", "9b", 0.2427, 0.7573, 0.0248], ["B", "9b", 0.1569, 0.8431, 0.2509], ["O", "9b", 0.2315, 0.7685, 0.2139], ["O", "18c", 0.0066, 0.2449, 0.2705], ["F", "3a", 0, 0, 0.3261], ["F", "9b", 0.2449, 0.7551, 0.562]], "relaxed_in": "r²SCAN", "starting_structure": "a calculated one from the Materials Cloud three-dimensional crystals database, as copied in the data set Massive Atomic Diversity"}, "values": {"mean_charges_e": {"Li": 0.92, "Sr": 1.7, "Be": 1.76, "B": 2.41, "O": -1.66, "F": -0.89}, "charges_of_unlike_sites_e": {"F1": -0.94, "F2": -0.88}, "mean_basin_volumes_Å3": {"Li": 3.6, "Sr": 16.6, "Be": 1.3, "B": 1.6, "O": 15.6, "F": 14.8}}, "ground_state": {"method": "r²SCAN", "program": "our DFT code", "energy_above_hull_meV_per_atom": 50, "magnetic_order": "none"}, "run_times": {"this_property": ["Our DFT code, r²SCAN single point with Bader charges (23 atoms, 180 k-points): 31 s on 4 vCPUs (AMD EPYC)."]}}